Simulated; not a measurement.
{"formula": "NaCdZr2F11", "space_group": "C2/m", "property": "effective masses", "method": {"name": "r²SCAN without spin–orbit coupling or phonons, as the bare bands' conductivity masses, averaged over each edge's carriers at 300 K", "program": "The DFT code and BoltzTraP2 26.3.1"}, "notes": ["A carrier's mass is the harmonic mean over directions.", "The distance to the next band is the least at one k-point, among the states within 0.1 eV of the edge.", "Values are capped at 50 mₑ. A heavier mass is only rough, and the interpolation's noise can make it far too light.", "Coordinates of k are in the reciprocal axes of the conventional cell.", "The remaining notes are on the crystal's structure and ground state.", "The gap of a halide in r²SCAN is typically 25 to 35% too narrow, by our tests."], "caution": "Some of these results are doubtful; see the notes after them.", "values": {"electron_mass_mₑ": 5.6, "electron_masses_by_direction_mₑ": {"along c": 1.9, "normal to the bc plane": "over 50", "along b": "over 50"}, "electron_density_of_states_mass_mₑ": 16, "effective_density_of_conduction_states_at_300_K_per_cm3": 1.6e+21, "conduction_bottom_at": "zone-boundary point k = (1, 0, 0)", "distance_to_the_next_conduction_band_eV": 0.08, "hole_mass_mₑ": 3.0, "hole_masses_by_direction_mₑ": {"along b": 1.0, "along c": 31, "normal to the bc plane": "over 50"}, "hole_density_of_states_mass_mₑ": 10, "effective_density_of_valence_states_at_300_K_per_cm3": 8.2e+20, "valence_top_at": "zone-boundary point k = (0, 0, 0.5)", "distance_to_the_next_valence_band_eV": 0.21}, "structure": {"cell": {"a": 9.37, "b": 6.94, "c": 7.893, "beta": 116.1}, "sites": [["Na", "2a", 0, 0, 0], ["Cd", "2c", 0, 0, 0.5], ["Zr", "4i", 0.5035, 0, 0.7715], ["F", "2d", 0, 0.5, 0.5], ["F", "4g", 0, 0.3335, 0], ["F", "4i", 0.264, 0, 0.6506], ["F", "4i", 0.2634, 0, 0.1062], ["F", "8j", 0.0051, 0.2137, 0.2957]], "relaxed_in": "r²SCAN", "starting_structure": "a calculated one from the Open Quantum Materials Database"}, "ground_state": {"method": "r²SCAN", "program": "dft", "energy_above_hull_meV_per_atom": 12, "magnetic_order": "none"}, "notes_on_the_results": {"notes": ["Electrons, whose edge lies at the zone-boundary point k = (1, 0, 0): 1.88 mₑ along c, 270 normal to the bc plane and 340 along b, with a harmonic mean of 5.56. Their density-of-states mass, with all bands and valleys, is 15.7 mₑ. At the edge's own wavevector, the next band lies 0.48 eV higher. Among the states within 0.1 eV of the edge, that vertical distance falls to about 0.08 eV.", "Holes, whose edge lies at the zone-boundary point k = (0, 0, 0.5): 1.03 mₑ along b, 30.9 along c and over 7600 normal to the bc plane, with a harmonic mean of 2.98. Their density-of-states mass, with all bands and valleys, is 10.2 mₑ. At the edge's own wavevector, the next band lies 0.33 eV lower. Among the states within 0.1 eV of the edge, that vertical distance falls to about 0.21 eV.", "HSE06 puts the conduction bottom at Γ, so the electrons' masses may differ from these.", "The remaining notes are on the crystal's structure and ground state.", "The crystal's relaxation moved far from the starting structure."], "on_the_method": {"known_error": "We have no test on bands as narrow as its electrons', whose masses depend strongly on the functional, and whose real carriers often hop as small polarons, while in our tests the holes' masses of nine semiconductors were 13% off HSE06's."}}, "run_times": {"this_property": ["r²SCAN single point with band energies, 5 runs (15 atoms, 45 k-points): from 7 s (bands at 72 k-points) to 37 s (bands at 320 k-points) on 16 vCPUs (Intel Xeon), summing to 1.9 min.", "r²SCAN single point with band energies (15 atoms, 45 k-points, bands at 1 k-point): 12 s on 4 vCPUs (Intel Xeon).", "BoltzTraP2, band interpolation and Boltzmann transport (15 atoms, 7 bands, 597 irreducible k-points): 11 s on 4 vCPUs (Intel Xeon).", "Together these used 31 vCPU-minutes."]}}